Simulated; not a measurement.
{"material": "amorphous SiO₂/largely crystalline HfO₂ with an oxide layer of 50% Ce and 50% Yb, at 3.6×10¹⁴ cations/cm²", "family": "thinner and thicker dipole layers between amorphous silica and largely crystalline hafnia", "design": {"dopant": "Ce", "codopant": "Yb", "share": 50, "cations": 4}, "added_cations_1e14_per_cm2": {"Ce": 1.81, "Yb": 1.81}, "method": "Learned potentials made this structure. NEP89 quenched the two films, and PET-MAD relaxed them, and then, with every mass set to 25 u, melted the middle of the stack at 5000 K, held it at 3200 K for 4.5 ps, cooled it to 1400 K in 9 ps and then to 100 K, and relaxed it. r²SCAN in VASP at 420 eV (PAW, Γ point, dipole correction) then relaxed it for up to 12 steps, towards 0.12 eV/Å. Atoms tagged 0 stayed where the potentials put them, and those tagged 2 moved as one body. A threshold shift is the vacuum step of a blank, which is the same stack with a layer of HfO₂, less this stack's. The learned potential is poor for open 4f shells, so it melted Lu in place of Yb, and only the DFT relaxation tells the two apart. There Yb is trivalent, with its 4f electrons held in the core, so their levels are left out of the gap. Our DFT code has no PAW file of Eu, Gd or Yb with 4f in the core, so VASP calculated these cells. The undoped ones are our DFT code's. The blank's layer has as many cations as this one. What HSE06 adds to the blank is taken from a blank with eight. No cell was tested for whether bonds still join the silica to the hafnia.", "check_against_measurements": "At this dose the method failed its check. With La, Al and Y, mean shifts from the blank were 0.165 V off, where predicting no shift gives 0.166, though the three came out in the measured order. From the stack with no layer, which wasn't the check's zero, they were 0.05 V off. The measured values were interpolated or scaled from other doses, and the other elements and quantities are unchecked at this one. No measured shift was compared for Ce. No measured shift was compared for Yb.", "limits": "There is no silicon channel, gate metal or fixed charge, and the layer was put at the interface by hand. The potentials have no explicit long-range electrostatics. PET-MAD's energies favour large dipoles more than r²SCAN's do, so it probably exaggerates differences between layers. The slab's free faces can set its gap. The melt's height is fixed by an assumed volume for each oxide, which the added thickness mostly repeats.", "note": "This is one small glass. Its step scatters from glass to glass by 0.6 to 1.2 V, depending on the layer, so only the mean of many is a prediction. A state's shares are of its weight inside VASP's PAW spheres, and another division would give other shares.", "zero_of_the_shifts": "The blank only adds HfO₂ to HfO₂, which should shift nothing, yet its vacuum step lies 0.21 ± 0.05 V from that of the stack with no layer, for an unknown cause. So the zero of these shifts is unsure by about that much, and those from the blank were mostly more negative than the measured ones.", "threshold_shift_of_all_cells_V": {"mean": -0.228, "standard_error": 0.074, "cells": 122, "mean_from_the_stack_with_no_layer": -0.015}, "r2SCAN": {"vacuum_step_hafnia_less_silica_eV": -0.783, "slab_gap_eV": 1.415, "highest_filled_state_shares": {"Si": 0.0, "O": 0.8, "Hf": 0.05, "Yb": 0.01, "Ce": 0.14}, "lowest_empty_state_shares": {"Si": 0.0, "O": 0.01, "Hf": 0.0, "Yb": 0.0, "Ce": 0.99}, "threshold_shift_V": -0.762, "largest_force_left_eV_per_angstrom": 0.3, "dopants": {"Ce": {"effective_coordination_number": 4.69, "oxygen_bond_angstrom": 2.219, "share_of_its_oxygens_on_Si": 0.11, "share_of_its_oxygens_on_Hf": 0.78}, "Yb": {"effective_coordination_number": 4.25, "oxygen_bond_angstrom": 2.115, "share_of_its_oxygens_on_Si": 0.78, "share_of_its_oxygens_on_Hf": 0.22}}, "Si_O_Si_bridges": 43, "oxygens_on_one_Si": 10, "O_O_bonds": 0}, "structure_from_the_learned_potentials": {"cell_angstrom": [10.5, 10.5, 28.0], "elements": "Si O Si Si Si O O O O Si O O Si O O O O O Si O O Si O O Si Si O Si O Si O O O O Si O O Si O Si O O O Si Si O Si Si Si O Si O O O Si O O O O O O O O Si O O O O O Si O O O Hf Hf Hf Hf Hf Hf O Hf O Hf O O O O O Hf Hf O O O O Hf O O O Hf O O O O O Hf O O O O Hf Hf Hf Hf O O O O O O O O Hf O Hf O O O Hf O O O O Hf O O O O Hf O Hf O O Hf O O O Yb Ce O O Ce O O O Yb", "tags": "11110110001110111110001100100110001001000111100100111100011001000011011112122121111121212221122221111212121121221211221111211221112211222222122211111111111", "positions_angstrom": [[8.913, 8.466, 11.839], [9.166, 10.034, 11.998], [6.123, 7.562, 11.656], [2.168, 7.053, 9.464], [8.864, 7.868, 6.367], [10.424, 1.708, 11.967], [1.242, 5.755, 9.831], [5.533, 2.681, 6.704], [7.373, 4.471, 6.064], [2.384, 2.802, 8.92], [2.758, 10.044, 12.385], [9.516, 4.235, 10.287], [5.19, 4.81, 11.839], [10.433, 10.126, 8.595], [4.057, 9.774, 10.118], [8.84, 1.167, 9.839], [9.002, 8.033, 10.288], [3.238, 1.67, 9.764], [7.813, 7.425, 9.37], [9.747, 3.645, 5.416], [7.304, 3.575, 8.508], [9.928, 2.061, 5.796], [6.276, 6.021, 12.077], [9.919, 7.562, 12.671], [4.35, 5.27, 8.824], [6.373, 3.944, 7.215], [2.334, 7.962, 10.791], [0.784, 9.171, 7.583], [3.167, 4.187, 8.705], [10.305, 4.639, 15.647], [1.057, 4.388, 12.13], [6.188, 0.344, 5.686], [8.029, 0.079, 7.531], [1.421, 7.861, 8.269], [0.604, 4.465, 10.634], [2.064, 2.247, 7.457], [4.922, 0.519, 8.038], [6.185, 1.797, 11.972], [10.311, 8.581, 6.446], [8.949, 4.845, 6.197], [3.718, 6.763, 8.904], [8.919, 7.844, 15.092], [7.364, 8.334, 12.418], [8.523, 4.539, 9.057], [4.584, 0.679, 9.591], [1.906, 10.106, 6.9], [2.13, 1.106, 6.323], [9.082, 1.081, 11.46], [5.07, 1.144, 6.538], [5.334, 5.141, 7.556], [3.447, 8.975, 11.407], [4.695, 8.177, 12.059], [5.755, 1.35, 10.443], [7.718, 5.844, 9.494], [7.746, 10.481, 5.925], [3.649, 1.097, 5.74], [9.071, 6.394, 5.692], [5.046, 4.852, 10.207], [5.768, 3.334, 12.207], [9.815, 1.931, 7.425], [0.899, 1.515, 5.325], [5.608, 0.694, 12.997], [9.45, 4.824, 7.754], [9.256, 0.728, 8.363], [8.181, 7.773, 7.852], [7.981, 8.925, 5.485], [7.376, 9.28, 16.787], [7.79, 1.751, 12.13], [8.751, 1.072, 5.208], [10.166, 7.216, 14.251], [6.416, 7.898, 10.061], [1.179, 3.037, 9.927], [1.78, 1.073, 19.106], [7.064, 9.165, 22.363], [5.205, 7.786, 16.772], [8.814, 6.581, 21.264], [5.311, 1.33, 21.261], [3.664, 5.216, 18.516], [5.311, 6.579, 21.265], [5.686, 4.032, 17.946], [7.019, 5.311, 18.647], [5.87, 8.16, 14.868], [8.998, 2.437, 17.521], [1.971, 9.173, 18.24], [1.81, 10.46, 22.732], [0.445, 3.334, 18.095], [0.066, 5.173, 20.785], [3.908, 6.319, 16.919], [0.063, 9.168, 22.364], [1.811, 6.58, 21.268], [0.059, 10.422, 20.78], [3.531, 0.947, 17.187], [1.243, 3.807, 15.618], [3.56, 10.417, 20.777], [0.063, 3.916, 22.366], [7.063, 2.443, 20.974], [1.81, 2.766, 22.789], [5.294, 6.318, 19.218], [8.752, 7.767, 17.238], [3.679, 8.964, 16.062], [10.438, 8.824, 17.055], [8.814, 8.017, 22.791], [3.224, 3.369, 17.927], [5.311, 10.458, 22.734], [7.088, 10.396, 18.568], [0.063, 7.698, 20.973], [10.466, 1.038, 17.143], [8.575, 3.988, 18.696], [8.81, 10.459, 22.738], [3.597, 10.206, 18.715], [8.813, 1.33, 21.263], [3.563, 9.166, 22.362], [0.056, 10.179, 18.646], [1.812, 8.02, 22.792], [6.996, 6.619, 17.116], [9.129, 3.559, 15.839], [7.064, 10.416, 20.778], [3.561, 7.692, 20.976], [8.726, 9.118, 18.849], [8.871, 6.487, 19.067], [1.793, 0.485, 15.421], [5.125, 2.264, 17.157], [0.062, 2.45, 20.971], [1.802, 2.166, 17.077], [10.282, 5.575, 14.313], [7.063, 7.692, 20.974], [8.809, 5.208, 22.735], [1.725, 9.085, 16.076], [5.297, 9.095, 18.397], [5.666, 0.532, 15.627], [5.312, 2.766, 22.788], [3.558, 5.165, 20.782], [10.478, 5.129, 18.718], [5.312, 1.124, 19.089], [7.06, 5.166, 20.78], [3.561, 2.443, 20.974], [5.31, 5.207, 22.738], [3.561, 3.914, 22.365], [8.814, 2.767, 22.791], [1.809, 1.332, 21.26], [2.834, 2.251, 13.107], [5.312, 8.017, 22.788], [7.062, 3.914, 22.363], [1.812, 5.209, 22.744], [7.158, 1.599, 17.311], [1.097, 7.83, 14.681], [1.862, 1.344, 11.621], [3.825, 0.793, 14.509], [4.082, 2.724, 15.447], [10.152, 5.819, 16.826], [7.033, 9.701, 14.623], [3.889, 5.114, 12.678], [1.812, 5.98, 19.06], [8.853, 1.091, 19.171], [2.388, 4.181, 13.721]]}, "structure_after_r2SCAN": {"cell_angstrom": [10.5, 10.5, 28.0], "elements": "Si O Si Si Si O O O O Si O O Si O O O O O Si O O Si O O Si Si O Si O Si O O O O Si O O Si O Si O O O Si Si O Si Si Si O Si O O O Si O O O O O O O O Si O O O O O Si O O O Hf Hf Hf Hf Hf Hf O Hf O Hf O O O O O Hf Hf O O O O Hf O O O Hf O O O O O Hf O O O O Hf Hf Hf Hf O O O O O O O O Hf O Hf O O O Hf O O O O Hf O O O O Hf O Hf O O Hf O O O Yb Ce O O Ce O O O Yb", "tags": "11110110001110111110001100100110001001000111100100111100011001000011011112122121111121212221122221111212121121221211221111211221112211222222122211111111111", "positions_angstrom": [[8.791, 8.659, 11.837], [8.915, 10.24, 11.956], [6.06, 7.652, 11.675], [2.17, 7.06, 9.469], [8.864, 7.868, 6.367], [10.348, 1.82, 11.994], [1.247, 5.76, 9.838], [5.533, 2.681, 6.704], [7.373, 4.471, 6.064], [2.384, 2.802, 8.92], [2.691, 10.158, 12.301], [9.513, 4.254, 10.294], [5.122, 4.91, 11.849], [10.433, 10.126, 8.595], [4.033, 9.748, 10.071], [8.834, 1.275, 9.8], [8.924, 8.119, 10.32], [3.2, 1.654, 9.767], [7.78, 7.456, 9.378], [9.747, 3.645, 5.416], [7.304, 3.575, 8.508], [9.928, 2.061, 5.796], [6.209, 6.109, 12.113], [9.911, 7.977, 12.729], [4.35, 5.27, 8.824], [6.373, 3.944, 7.215], [2.304, 7.975, 10.795], [0.784, 9.171, 7.583], [3.167, 4.187, 8.705], [10.097, 5.128, 15.656], [1.032, 4.417, 12.173], [6.188, 0.344, 5.686], [8.029, 0.079, 7.531], [1.421, 7.861, 8.269], [0.598, 4.492, 10.667], [2.064, 2.247, 7.457], [4.922, 0.519, 8.038], [6.096, 1.901, 11.978], [10.311, 8.581, 6.446], [8.949, 4.845, 6.197], [3.718, 6.763, 8.904], [8.775, 8.38, 15.117], [7.271, 8.442, 12.451], [8.519, 4.555, 9.062], [4.544, 0.669, 9.588], [1.906, 10.106, 6.9], [2.13, 1.106, 6.323], [8.995, 1.27, 11.428], [5.07, 1.144, 6.538], [5.334, 5.141, 7.556], [3.381, 9.033, 11.394], [4.631, 8.26, 12.079], [5.678, 1.362, 10.481], [7.724, 5.869, 9.502], [7.746, 10.481, 5.925], [3.649, 1.097, 5.74], [9.071, 6.394, 5.692], [5.039, 4.892, 10.218], [5.626, 3.414, 12.23], [9.815, 1.931, 7.425], [0.899, 1.515, 5.325], [5.598, 0.809, 13.067], [9.45, 4.824, 7.754], [9.256, 0.728, 8.363], [8.181, 7.773, 7.852], [7.981, 8.925, 5.485], [7.186, 9.849, 16.806], [7.709, 1.988, 12.069], [8.751, 1.072, 5.208], [10.016, 7.649, 14.317], [6.372, 7.921, 10.064], [1.189, 3.067, 9.942], [1.614, 1.663, 19.124], [6.888, 9.761, 22.365], [5.09, 8.363, 16.881], [8.638, 7.177, 21.266], [5.136, 1.926, 21.264], [3.497, 5.82, 18.555], [5.136, 7.175, 21.267], [5.507, 4.642, 17.905], [6.844, 5.88, 18.661], [5.639, 8.785, 14.935], [8.841, 3.023, 17.595], [1.77, 9.733, 18.348], [1.635, 11.056, 22.735], [0.288, 3.944, 18.14], [-0.109, 5.769, 20.787], [3.732, 6.945, 16.972], [-0.113, 9.764, 22.366], [1.636, 7.176, 21.271], [-0.116, 11.018, 20.782], [3.327, 1.522, 17.207], [1.034, 4.292, 15.626], [3.385, 11.013, 20.78], [-0.113, 4.512, 22.368], [6.888, 3.038, 20.976], [1.634, 3.362, 22.791], [5.133, 6.924, 19.216], [8.579, 8.362, 17.286], [3.562, 9.579, 16.293], [10.25, 9.434, 17.09], [8.638, 8.613, 22.793], [3.065, 3.966, 18.004], [5.136, 11.054, 22.736], [6.91, 11.002, 18.595], [-0.112, 8.294, 20.976], [10.333, 1.66, 17.162], [8.414, 4.601, 18.727], [8.635, 11.055, 22.74], [3.417, 10.778, 18.723], [8.638, 1.926, 21.265], [3.387, 9.762, 22.364], [-0.108, 10.8, 18.659], [1.637, 8.616, 22.794], [6.847, 7.202, 17.143], [8.917, 4.062, 15.891], [6.889, 11.012, 20.78], [3.386, 8.288, 20.978], [8.54, 9.734, 18.852], [8.702, 7.094, 19.065], [1.616, 0.695, 15.388], [4.932, 2.839, 17.171], [-0.114, 3.046, 20.973], [1.663, 2.813, 17.128], [9.964, 6.016, 14.313], [6.888, 8.288, 20.977], [8.634, 5.804, 22.737], [1.571, 9.431, 16.208], [5.163, 9.702, 18.479], [5.553, 1.232, 15.683], [5.137, 3.362, 22.79], [3.383, 5.761, 20.784], [10.308, 5.732, 18.732], [5.099, 1.73, 19.081], [6.884, 5.762, 20.782], [3.386, 3.039, 20.976], [5.135, 5.803, 22.74], [3.385, 4.51, 22.367], [8.638, 3.363, 22.793], [1.634, 1.928, 21.262], [2.832, 2.373, 13.134], [5.137, 8.613, 22.791], [6.887, 4.51, 22.365], [1.637, 5.805, 22.747], [6.993, 2.217, 17.415], [0.963, 8.147, 14.849], [1.806, 1.496, 11.662], [3.684, 1.046, 14.682], [3.639, 3.222, 15.507], [10.003, 6.341, 16.824], [6.965, 10.19, 14.624], [3.808, 5.242, 12.66], [1.643, 6.582, 19.062], [8.705, 1.677, 19.198], [2.414, 4.285, 13.813]]}, "run_times": ["melt and quench of 2 cells with the learned potential PET-MAD, 64 runs (155 atoms): 1,972 to 4,486 s each on 4 vCPUs (AMD EPYC, Intel Xeon).", "r²SCAN relaxation in VASP, 128 runs (155 atoms): 1,279 to 12,850 s each on 16 vCPUs (AMD EPYC, Intel Xeon).", "HSE06 single point in VASP, 4 runs (155 atoms): 1,274 to 2,523 s each on 16 vCPUs (AMD EPYC, Intel Xeon)."]}